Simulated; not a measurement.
{"formula": "C10H20MnO12", "space_group": "P-1", "property": "effective masses", "method": {"name": "r²SCAN+U+rVV10 without spin–orbit coupling or phonons, as the bare bands' conductivity masses, averaged over each edge's carriers at 300 K", "program": "The DFT code and BoltzTraP2 26.3.1", "known_error": "We have no test on magnets or on crystals of molecules or on bands as narrow as its holes', whose masses depend strongly on the functional and the U, and whose real carriers often hop as small polarons."}, "notes": ["A carrier's mass is the harmonic mean over directions.", "The distance to the next band is the least at one k-point, among the states within 0.1 eV of the edge.", "A density-of-states mass is that of one band with both spins which would hold as many carriers.", "The moments are held in their order, which a real crystal may have lost at 300 K. Another order, even of nearly the same energy, can halve or double a heavy mass.", "Values are capped at 50 mₑ. A heavier mass is only rough, and the interpolation's noise can make it far too light.", "These masses can depend strongly on the U, and with the same U two codes differed by a quarter in one of our tests. Real carriers in such a crystal may hop as small polarons, which are left out.", "Coordinates of k are in the reciprocal axes of the conventional cell.", "The remaining notes are on the crystal's structure and ground state.", "In our tests on oxides of divalent Mn or Ni, the gap in r²SCAN with a U was mostly too narrow, by up to 1.8 eV.", "r²SCAN+U+rVV10 can choose the wrong magnetic order, or give one to a crystal that really has none."], "caution": "The crystal's structure or ground state is in some doubt; see the notes after the results.", "values": {"electron_mass_mₑ": 2.4, "electron_masses_by_direction_mₑ": {"at 11° from [1−10]": 1.1, "at 20° from [110]": 3.0, "normal to the ab plane": "over 50"}, "electron_density_of_states_mass_mₑ": 3.4, "effective_density_of_conduction_states_at_300_K_per_cm3": 1.5e+20, "conduction_bottom_at": "zone-boundary point k = (0.5, −0.5, 0.5)", "distance_to_the_next_conduction_band_of_its_spin_eV": 0.73, "distance_to_the_conduction_bottom_of_the_other_spin_eV": 0.0, "hole_mass_mₑ": 5.7, "hole_masses_by_direction_mₑ": {"at 8° from a": 2.7, "at 19° from the normal to the ac plane": 6.7, "at 4° from the normal to the ab plane": "over 50"}, "hole_density_of_states_mass_mₑ": 4.1, "effective_density_of_valence_states_at_300_K_per_cm3": 2.1e+20, "valence_top_at": "zone-boundary point k = (0.5, −0.5, 0.5)", "distance_to_the_next_valence_band_of_its_spin_eV": 0.26, "distance_to_the_valence_top_of_the_other_spin_eV": 0.02}, "structure": {"cell": {"a": 5.408, "b": 6.358, "c": 11.386, "alpha": 101.62, "beta": 93.28, "gamma": 107.26}, "sites": [["Mn", "1a", 0, 0, 0], ["H", "2i", 0.0071, 0.129, 0.7907], ["H", "2i", 0.1216, 0.7161, 0.7126], ["H", "2i", 0.1787, 0.1889, 0.4233], ["H", "2i", 0.2237, 0.689, 0.0455], ["H", "2i", 0.3019, 0.2559, 0.8494], ["H", "2i", 0.2931, 0.0695, 0.5899], ["H", "2i", 0.3487, 0.7621, 0.9327], ["H", "2i", 0.3546, 0.1428, 0.2018], ["H", "2i", 0.3559, 0.3714, 0.1643], ["H", "2i", 0.4427, 0.7355, 0.456], ["C", "2i", 0.0679, 0.6219, 0.6192], ["C", "2i", 0.1009, 0.3243, 0.4578], ["C", "2i", 0.1695, 0.4473, 0.5775], ["C", "2i", 0.3752, 0.7762, 0.2766], ["C", "2i", 0.4451, 0.2344, 0.6196], ["O", "2i", 0.1505, 0.1264, 0.8484], ["O", "2i", 0.1891, 0.7401, 0.9717], ["O", "2i", 0.275, 0.9329, 0.2965], ["O", "2i", 0.3362, 0.4093, 0.6595], ["O", "2i", 0.3493, 0.212, 0.1326], ["O", "2i", 0.34, 0.6341, 0.1771]], "relaxed_in": "r²SCAN+U+rVV10 (U = 1.7 eV on Mn)", "starting_structure": "a measured one from the Crystallography Open Database"}, "ground_state": {"method": "r²SCAN+U+rVV10", "program": "dft", "energy_above_hull_meV_per_atom": 127, "magnetic_order": "ferromagnetic", "kind_of_order_is_decided_in_this_method": false}, "notes_on_the_results": {"notes": ["Electrons, whose edge lies at the zone-boundary point k = (0.5, −0.5, 0.5): 1.09 mₑ at 11° from [1−10], 2.97 at 20° from [110] and 500 normal to the ab plane, with a harmonic mean of 2.38. Their density-of-states mass, that of one band with both spins which would hold as many carriers as all their valleys do, is 3.36 mₑ. At the edge's own wavevector, the next band of its spin lies 1.03 eV higher. Among the states within 0.1 eV of the edge, that vertical distance falls to about 0.73 eV. The other spin's edge lies at about the same level.", "Holes, whose edge lies at the zone-boundary point k = (0.5, −0.5, 0.5): 2.74 mₑ at 8° from a, 6.71 at 19° from the normal to the ac plane and 75 at 4° from the normal to the ab plane, with a harmonic mean of 5.69. Their density-of-states mass, that of one band with both spins which would hold as many carriers as all their valleys do, is 4.15 mₑ. At the edge's own wavevector, the next band of its spin lies 0.37 eV lower. Among the states within 0.1 eV of the edge, that vertical distance falls to about 0.26 eV. The other spin's edge lies about 0.02 eV lower.", "The remaining notes are on the crystal's structure and ground state.", "Its volume ends 6% smaller than in the measured structure from which it began. The calculation leaves out thermal and zero-point expansion.", "The magnetic order is undecided, since the lowest states are too close to rank with confidence."]}, "run_times": {"this_property": ["r²SCAN+U+rVV10 single point with band energies, 5 runs (43 atoms, 144 k-points, spin-polarised): from 52 s (bands at 267 k-points) to 72 s (bands at 320 k-points) on 16 vCPUs, summing to 5.3 min.", "BoltzTraP2, band interpolation and Boltzmann transport (43 atoms, 5 bands, 598 irreducible k-points): 6 s on 4 vCPUs (AMD EPYC).", "Together these used 85 vCPU-minutes."]}}